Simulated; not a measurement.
{"formula": "UReB4", "space_group": "Cmmm", "property": "magnetic ground state among collinear orders", "method": {"name": "r²SCAN", "program": "dft", "known_error": "On compounds of Ce, Yb and the actinides in our tests, it told rightly whether a magnet has a net moment or is an antiferromagnet in 29 of 41, and gave moments to 30 of 43 that have no magnetic order."}, "notes": ["The moments are spins alone, and a site's is that within a sphere whose radius is about 0.4 of its atom's shortest bond.", "The values with spin–orbit coupling rest on a further run, with no atom moved and the spins started along c. All the others leave it out.", "A partly filled 5f shell has several states in r²SCAN, and a calculation can end in one that is up to 0.1 eV per atom above the lowest, with another gap and another ranking of the magnetic orders. In our tests, r²SCAN's volumes for metals with moments on uranium ran from 4% too small to 7% too large.", "The moments on uranium are the spins alone, without the orbital moment, which opposes the spin and is usually as large or larger. The real moments on uranium, and their order, may be quite different, and in many such metals they vanish.", "DFT can miss strong correlation in the 5f bands of uranium, so the real states at the Fermi level may be quite different.", "r²SCAN can give a metal moments that are too large, or that the real one lacks, and can choose the wrong order."], "caution": "Some of these results are doubtful; see the notes after them.", "values": {"magnetic_order": "antiferromagnetic", "kind_of_order_is_decided_in_this_method": true, "net_moment_μB_per_formula_unit": 0.0, "site_moments_μB": {"U": [1.32, -1.32]}, "with_spin_orbit": {"sizes_of_spin_moments_μB": {"U": 1.01}}, "without_it_on_the_same_k_points": {"sizes_of_spin_moments_μB": {"U": 1.33}}, "list_of_orders": [{"order": "the ground state's order (spins opposed in all of the U–U pairs at 3.61 Å, all at 3.74 Å and all at 3.78 Å)", "energy_meV_per_magnetic_atom": -15.6}, {"order": "spins opposed in all of the U–U pairs at 3.61 Å, all at 3.74 Å and half at 3.78 Å", "energy_meV_per_magnetic_atom": -15.2}, {"order": "spins opposed in all of the U–U pairs at 3.61 Å, none at 3.74 Å and all at 3.78 Å", "energy_meV_per_magnetic_atom": -7.5}, {"order": "parallel spins", "energy_meV_per_magnetic_atom": 0}]}, "structure": {"cell": {"a": 7.322, "b": 9.367, "c": 3.607}, "sites": [["U", "4i", 0, 0.2004, 0], ["Re", "4g", 0.314, 0, 0], ["B", "4h", 0.1212, 0, 0.5], ["B", "4j", 0, 0.4071, 0.5], ["B", "8q", 0.2239, 0.3417, 0.5]], "relaxed_in": "r²SCAN", "starting_structure": "a calculated one from the Materials Project"}, "ground_state": {"method": "r²SCAN", "program": "dft", "energy_above_hull_meV_per_atom": 0}, "notes_on_the_results": {"notes": ["By their coarse meshes of k-points, the list's energies can be several meV off.", "Spins are opposed in all of the U–U pairs at 3.61 Å and in all at 3.75 Å.", "This is the lowest state found from 13 collinear starts. The list's distances and energies, per U, are from rougher runs with fewer k-points, on the structure relaxed from parallel spins. With the two compared states relaxed and with the full k-points, this state lies 18.3 meV per U below parallel spins. The list leaves out further states, from +0.4 up.", "Spin–orbit coupling takes the ground state's density of states at the Fermi level from 0.33 to 0.45 per eV per atom."]}}